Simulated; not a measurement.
{"formula": "AsPS3", "space_group": "Ima2", "property": "Raman spectrum", "method": {"name": "harmonic modes at Γ, from force constants by displacements in r²SCAN+rVV10, and Born charges and Raman tensors by perturbation theory in r²SCAN, with Placzek's formula for a powder's areas at 532 nm and 300 K, off resonance", "program": "The DFT code, with our own scripts for the modes, their symmetries and their areas", "known_error": "In our tests on 40 insulators, half of 110 measured Raman lines were met within 1.4%, and nine in ten within 7%; the line of largest area was the one that is measured strongest in 8 of 10 crystals (whose spectra we took from memory), and no efficiency was set against a measured one."}, "notes": ["Strongest means of largest area. Widths aren't calculated, and a narrow line may stand taller.", "Only a few kinds of bond are examined in naming a mode's motion, so it may also stretch others.", "Stability away from Γ wasn't calculated.", "The remaining notes are on the crystal's structure and ground state.", "The gap in r²SCAN+rVV10 is typically 20 to 30% too narrow, by our tests."], "caution": "Some of these results are doubtful; see the notes after them.", "structure": {"cell": {"a": 6.319, "b": 7.033, "c": 12.229}, "sites": [["As", "4b", 0.25, 0.1797, 0], ["P", "4b", 0.25, 0.6672, 0.4755], ["S", "4b", 0.25, 0.7817, 0.6202], ["S", "8c", -0.0005, 0.7413, 0.3709]], "relaxed_in": "r²SCAN+rVV10", "starting_structure": "a calculated one from the Alexandria database"}, "values": {"lines_allowed_by_symmetry": 27, "strongest_line_cm-1": 483, "strongest_line_percent_of_area": 18, "strongest_line_efficiency_1e-9_per_cm_per_sr": 1400, "total_efficiency_1e-9_per_cm_per_sr": 7600, "lines": [{"frequency_cm-1": 39, "symmetry": "B2", "area_percent_of_strongest": null, "kinetic_energy_and_motion": "S 77%, As 19%"}, {"frequency_cm-1": 74, "symmetry": "B1", "area_percent_of_strongest": 5, "kinetic_energy_and_motion": "S 85%; turns PS₃ groups"}, {"frequency_cm-1": 74, "symmetry": "A2", "area_percent_of_strongest": 10, "kinetic_energy_and_motion": "S 88%; shifts PS₃ groups"}, {"frequency_cm-1": 80, "symmetry": "A1", "area_percent_of_strongest": 63, "kinetic_energy_and_motion": "S 84%; turns PS₃ groups"}, {"frequency_cm-1": 106, "symmetry": "A2", "area_percent_of_strongest": 14, "kinetic_energy_and_motion": "As 63%, S 35%"}, {"frequency_cm-1": 107, "symmetry": "B2", "area_percent_of_strongest": 14, "kinetic_energy_and_motion": "S 56%, As 24%, P 20%"}, {"frequency_cm-1": 115, "symmetry": "A1", "area_percent_of_strongest": 47, "kinetic_energy_and_motion": "As 76%, S 16%"}, {"frequency_cm-1": 129, "symmetry": "B2", "area_percent_of_strongest": "<1", "kinetic_energy_and_motion": "As 53%, S 42%"}, {"frequency_cm-1": 141, "symmetry": "B1", "area_percent_of_strongest": "<1", "kinetic_energy_and_motion": "S 97%"}, {"frequency_cm-1": 174, "symmetry": "A1", "area_percent_of_strongest": 25, "kinetic_energy_and_motion": "S 43%, As 36%, P 21%"}, {"frequency_cm-1": 176, "symmetry": "A2", "area_percent_of_strongest": "<1", "kinetic_energy_and_motion": "S 93%; turns PS₃ groups"}, {"frequency_cm-1": 192, "symmetry": "A1", "area_percent_of_strongest": 82, "kinetic_energy_and_motion": "S 83%"}, {"frequency_cm-1": 205, "symmetry": "B2", "area_percent_of_strongest": 9, "kinetic_energy_and_motion": "S 57%, As 33%"}, {"frequency_cm-1": 224, "symmetry": "A2", "area_percent_of_strongest": "<1", "kinetic_energy_and_motion": "S 73%, P 20%; bends PS₃ groups"}, {"frequency_cm-1": 239, "symmetry": "B1", "area_percent_of_strongest": "<1", "kinetic_energy_and_motion": "S 61%, As 22%, P 17%"}, {"frequency_cm-1": 303, "symmetry": "B2", "area_percent_of_strongest": "<1", "kinetic_energy_and_motion": "S 46%, P 43%; bends PS₃ groups"}, {"frequency_cm-1": 309, "symmetry": "A1", "area_percent_of_strongest": 20, "kinetic_energy_and_motion": "S 55%, P 36%; bends PS₃ groups"}, {"frequency_cm-1": 334, "symmetry": "B1", "area_percent_of_strongest": 21, "kinetic_energy_and_motion": "S 77%, As 21%; stretches As–S"}, {"frequency_cm-1": 341, "symmetry": "A2", "area_percent_of_strongest": 2, "kinetic_energy_and_motion": "S 75%, As 23%; stretches As–S"}, {"frequency_cm-1": 381, "symmetry": "A1", "area_percent_of_strongest": 70, "kinetic_energy_and_motion": "S 72%, As 16%; stretches As–S"}, {"frequency_cm-1": 388, "symmetry": "B2", "area_percent_of_strongest": 3, "kinetic_energy_and_motion": "S 79%, As 19%; bends PS₃ groups"}, {"frequency_cm-1": 474, "symmetry": "B1", "area_percent_of_strongest": 3, "kinetic_energy_and_motion": "P 65%, S 33%; stretches P–S antisymmetrically"}, {"frequency_cm-1": 481, "symmetry": "A2", "area_percent_of_strongest": 1, "kinetic_energy_and_motion": "P 63%, S 36%; stretches P–S antisymmetrically"}, {"frequency_cm-1": 483, "symmetry": "A1", "area_percent_of_strongest": 100, "kinetic_energy_and_motion": "S 58%, P 36%; stretches P–S symmetrically"}, {"frequency_cm-1": 494, "symmetry": "B2", "area_percent_of_strongest": "<1", "kinetic_energy_and_motion": "S 54%, P 43%; stretches P–S symmetrically"}, {"frequency_cm-1": 662, "symmetry": "B2", "area_percent_of_strongest": 10, "kinetic_energy_and_motion": "P 58%, S 42%; stretches P–S antisymmetrically"}, {"frequency_cm-1": 675, "symmetry": "A1", "area_percent_of_strongest": 47, "kinetic_energy_and_motion": "P 58%, S 42%; stretches P–S antisymmetrically"}], "optical_modes_by_where_symmetry_allows_them": {"Raman": "6A2", "Raman and infrared": "8A1 + 5B1 + 8B2"}, "mean_electronic_permittivity": 4.92}, "ground_state": {"method": "r²SCAN+rVV10", "program": "dft", "energy_above_hull_meV_per_atom": 103, "magnetic_order": "none"}, "notes_on_the_results": {"notes": ["Its lines under 50 cm⁻¹ aren't counted among the strongest, in the shares or in the efficiencies. They lie close to the laser's own line, and their areas go nearly as the inverse square of an unsure frequency. As calculated, and in percent of the strongest line above 50 cm⁻¹, the area is 111 at 39 cm⁻¹.", "The line at 192 cm⁻¹ is 82% as strong as the strongest, so a small error could make them change places.", "In the vibration at 483 cm⁻¹, with the largest move of an atom taken as 0.1 Å, the first-order changes of length include +0.06 to +0.11 Å for P–S (1.94 to 2.10 Å long, and changing most at 2.10), +0.06 Å for As–S (2.27 Å long) and −0.11 Å for As–P (2.46 Å long).", "For the three strongest lines above 50 cm⁻¹, the sites with at least 15% of the kinetic energy are: S2 (45%) and P (36%) in the A1 line at 483 cm⁻¹; S2 (78%) in the A1 line at 192 cm⁻¹; S2 (71%) and As (16%) in the A1 line at 381 cm⁻¹. An element's sites are numbered in the structure's order.", "With a least direct gap of only 2.03 eV in r²SCAN+rVV10, the Raman strengths are rough, and in our test a gap of 1.2 eV gave ZnO the wrong strongest line. They grow fast as a gap narrows, so any error in the gap shows in them, and a laser of 2.33 eV that is near the real gap, or above it, gives other strengths, by resonance.", "Polar modes are given at their transverse frequencies, with only the Raman area that is scattered within about 15 cm⁻¹ of those. Their longitudinal and oblique waves scatter at other frequencies, up to 688 cm⁻¹, and are left out of the lines, the total and the shares.", "The remaining notes are on the crystal's structure and ground state.", "In a separate calculation of its elastic constants at 0 K, a strain lowered the structure's energy, so it came out mechanically unstable. These values are for it undistorted."]}, "run_times": {"this_property": ["r²SCAN+rVV10 finite-difference Γ-point phonons with their ground state (10 atoms, 72 k-points): 57 s on 16 vCPUs (AMD EPYC).", "r²SCAN DFPT permittivity and Born charges with their ground state (10 atoms, 72 k-points, further k-points of its own for the field's response): 27 s on 16 vCPUs (Intel Xeon).", "r²SCAN DFPT Raman tensors and χ⁽²⁾ with their ground state (10 atoms, 4×4×4 k-mesh, 6×6×6 k-mesh for the density and further k-points of its own for the field's response): 3.6 min on 16 vCPUs (Intel Xeon).", "Together these used 80 vCPU-minutes."]}}